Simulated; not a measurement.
{"material": "amorphous Ge₀.₇Ta₀.₃O₂.₁₅ on Ge", "family": "amorphous insulators on silicon, germanium and other cubic channels", "design": {"channel": "Ge", "host": "Ge", "guest": "Ta", "share": 0.3, "nitrogen": 0}, "what": "one cell of amorphous Ge₀.₇Ta₀.₃O₂.₁₅", "formula": "Ta10Ge24O73", "method": "Quenched from the melt with the learned potential PET-MAD, which also gave the vibrations, and relaxed with its cell in r²SCAN (our DFT code). The gap with vibrations is from one snapshot, so its difference from the gap at rest is noisy. A gap is at Γ. It passes over one filled level for every 20 anions, and up to as many empty ones that are spread over fewer than ten atoms. The optical permittivity is from r²SCAN in VASP.", "check_against_measurements": {"summary": "This method failed its check, against internal photoemission from one group on 12 channels and photoemission from seven groups on silicon. Between channels, a change in the insulator's conduction edge over the channel's valence edge was 0.68 eV off (root mean square), where 0.5 was allowed and predicting no change gives 0.70. A change of insulator was 0.69 eV off for electrons, against 0.64, and 0.87 for holes, against 0.92. Without silica, both were about twice as far off as predicting no change. Against internal photoemission, the conduction edges of insulators other than silica lay 0.5 eV too low on silicon, on average, and 0.5 eV too high on germanium. Barriers for holes were 0.7 eV too high on average, and Al₂O₃'s and HfO₂'s on silicon 0.9 to 2.3 eV too high. Nine of the alloy channels weren't compared, SiGe among them. The channel's gap, which the barrier for electrons subtracts, is unchecked, as are the density, the permittivity and the bonds.", "properties": {}}, "caveats": ["By our own rule, a cell is partly crystallised if its cations' strongest Bragg peak is over half a perfect crystal's. Glassy ones have 0.15 to 0.4 of it, and some lie between.", "The hybrid's gaps of these glasses can miss those of real films by about 2 eV either way. Silica's is 9.9 eV against a measured 8.9 (Afanas'ev and Stesmans, 2000)."], "quench_ps": 14.1, "partly_crystallised": false, "density_g_cm3": 4.677, "optical_permittivity_zz": 2.956, "gap_ev": {"r2scan": 4.07, "hse06": 5.247, "dielectric_dependent_pbe0": 6.932, "dielectric_dependent_pbe0_with_vibrations": 6.888}, "cations": {"Ge": {"anions_around": 4.167, "median_bond_angstrom": 1.756}, "Ta": {"anions_around": 5.5, "median_bond_angstrom": 1.938}}, "largest_force_left_ev_angstrom": 0.033, "structure_from_learned_potential": {"lattice_angstrom": [[11.91, 0.0, 0.0], [0.0, 11.91, 0.0], [0.0, 0.0, 11.91]], "sites_fractional": [["O", 0.3704, 0.8181, 0.4112], ["O", 0.6634, 0.5241, 0.2162], ["O", 0.181, 0.8542, 0.8807], ["O", 0.1004, 0.6858, 0.1333], ["Ge", 0.0184, 0.9471, 0.5338], ["Ge", 0.6828, 0.1994, 0.7397], ["Ge", 0.7337, 0.324, 0.5082], ["Ge", 0.7303, 0.5674, 0.0888], ["Ge", 0.2962, 0.5357, 0.8149], ["Ge", 0.0755, 0.797, 0.2247], ["O", 0.7356, 0.1395, 0.0351], ["O", 0.5843, 0.0896, 0.7472], ["O", 0.8091, 0.4452, 0.5397], ["O", 0.6659, 0.2761, 0.8618], ["O", 0.0087, 0.8022, 0.498], ["O", 0.0106, 0.1462, 0.066], ["O", 0.882, 0.3209, 0.9521], ["Ge", 0.9365, 0.4545, 0.1962], ["O", 0.0226, 0.2011, 0.8387], ["O", 0.8396, 0.6473, 0.4416], ["O", 0.4037, 0.5684, 0.1095], ["O", 0.4572, 0.5803, 0.3472], ["O", 0.4234, 0.2487, 0.0418], ["Ge", 0.6896, 0.9017, 0.3394], ["O", 0.2888, 0.7819, 0.0617], ["O", 0.4865, 0.7331, 0.9637], ["O", 0.6509, 0.2822, 0.6218], ["O", 0.3674, 0.4339, 0.8906], ["O", 0.3331, 0.9628, 0.2167], ["O", 0.4601, 0.1557, 0.2675], ["O", 0.1689, 0.9391, 0.5581], ["O", 0.8249, 0.2065, 0.49], ["Ge", 0.4725, 0.2701, 0.1777], ["Ta", 0.7039, 0.9937, 0.0726], ["Ta", 0.962, 0.079, 0.7622], ["O", 0.8746, 0.5679, 0.1229], ["O", 0.6154, 0.3033, 0.1564], ["O", 0.0377, 0.1198, 0.599], ["O", 0.3865, 0.9783, 0.8396], ["Ta", 0.6268, 0.7751, 0.8945], ["O", 0.8173, 0.1387, 0.7359], ["Ge", 0.9656, 0.2232, 0.5172], ["O", 0.3997, 0.5942, 0.731], ["O", 0.1893, 0.4827, 0.7248], ["O", 0.4701, 0.7658, 0.2135], ["O", 0.2016, 0.6479, 0.4719], ["O", 0.6906, 0.6897, 0.0229], ["Ta", 0.5001, 0.7291, 0.3713], ["Ge", 0.1129, 0.1186, 0.3568], ["O", 0.5459, 0.9488, 0.3547], ["O", 0.9941, 0.3294, 0.6146], ["Ge", 0.4153, 0.7153, 0.0884], ["Ge", 0.3367, 0.2968, 0.934], ["O", 0.1685, 0.0509, 0.7606], ["O", 0.9966, 0.7487, 0.9413], ["Ge", 0.8932, 0.7779, 0.4091], ["Ta", 0.7392, 0.3061, 0.0026], ["O", 0.9356, 0.7908, 0.2689], ["Ge", 0.4412, 0.0942, 0.7688], ["O", 0.9427, 0.9495, 0.656], ["O", 0.6532, 0.3348, 0.3846], ["Ta", 0.2236, 0.1064, 0.6091], ["Ta", 0.2349, 0.7999, 0.4829], ["O", 0.5516, 0.7687, 0.7522], ["O", 0.2353, 0.5414, 0.2676], ["O", 0.8132, 0.3451, 0.1572], ["Ta", 0.0371, 0.2692, 0.9942], ["Ge", 0.1521, 0.5336, 0.3888], ["O", 0.8525, 0.4308, 0.3269], ["O", 0.2114, 0.2631, 0.6328], ["Ge", 0.3757, 0.5146, 0.2426], ["O", 0.7992, 0.8905, 0.4392], ["O", 0.0196, 0.5346, 0.3158], ["O", 0.4004, 0.3721, 0.2513], ["Ge", 0.7054, 0.3866, 0.2559], ["Ge", 0.903, 0.5158, 0.4441], ["O", 0.0352, 0.3823, 0.1191], ["Ge", 0.2139, 0.0054, 0.1402], ["Ge", 0.2423, 0.9835, 0.8738], ["Ge", 0.4466, 0.7164, 0.6611], ["O", 0.9453, 0.9737, 0.874], ["O", 0.6547, 0.7581, 0.3388], ["O", 0.8288, 0.8975, 0.0434], ["O", 0.6331, 0.9223, 0.9397], ["Ge", 0.889, 0.843, 0.921], ["O", 0.2266, 0.1188, 0.4508], ["O", 0.2414, 0.0535, 0.0041], ["Ta", 0.1357, 0.4019, 0.6029], ["O", 0.3793, 0.217, 0.8177], ["O", 0.1074, 0.9035, 0.1232], ["O", 0.3206, 0.7849, 0.6241], ["O", 0.0342, 0.5159, 0.5191], ["Ge", 0.4695, 0.0117, 0.239], ["O", 0.0119, 0.0172, 0.4005], ["O", 0.516, 0.7008, 0.532], ["O", 0.1639, 0.1177, 0.2228], ["O", 0.782, 0.7846, 0.8395], ["O", 0.6942, 0.4591, 0.9948], ["O", 0.3746, 0.0825, 0.6352], ["O", 0.0407, 0.2444, 0.3918], ["Ta", 0.1521, 0.7359, 0.9869], ["O", 0.548, 0.9961, 0.1182], ["O", 0.7418, 0.9788, 0.2288], ["O", 0.1965, 0.2906, 0.9672], ["O", 0.2132, 0.615, 0.9074], ["O", 0.1638, 0.8274, 0.3371], ["O", 0.2138, 0.42, 0.4664]]}, "structure_after_r2scan": {"lattice_angstrom": [[11.944, 0.083, -0.479], [0.083, 12.512, 0.237], [-0.479, 0.237, 11.24]], "sites_fractional": [["O", 0.3763, 0.8119, 0.4535], ["O", 0.662, 0.5171, 0.1885], ["O", 0.1789, 0.8564, 0.8614], ["O", 0.1347, 0.6986, 0.1467], ["Ge", 0.0272, 0.9483, 0.5042], ["Ge", 0.6695, 0.1895, 0.741], ["Ge", 0.7242, 0.3457, 0.5258], ["Ge", 0.7273, 0.5373, 0.0516], ["Ge", 0.2924, 0.53, 0.8537], ["Ge", 0.0907, 0.8104, 0.2199], ["O", 0.7651, 0.1246, 0.0738], ["O", 0.5617, 0.0965, 0.7247], ["O", 0.7993, 0.4592, 0.568], ["O", 0.654, 0.2349, 0.8816], ["O", 0.0298, 0.8042, 0.4948], ["O", 0.0216, 0.1442, 0.1328], ["O", 0.8796, 0.2923, 0.9655], ["Ge", 0.939, 0.4478, 0.1973], ["O", 0.0098, 0.1788, 0.8622], ["O", 0.8531, 0.642, 0.4309], ["O", 0.4384, 0.5843, 0.0982], ["O", 0.4621, 0.5605, 0.3609], ["O", 0.4198, 0.2221, 0.0543], ["Ge", 0.6794, 0.8679, 0.3559], ["O", 0.3122, 0.7802, 0.0354], ["O", 0.5387, 0.7848, 0.0271], ["O", 0.644, 0.2967, 0.6371], ["O", 0.3488, 0.4185, 0.9341], ["O", 0.3718, 0.9566, 0.1944], ["O", 0.4684, 0.1573, 0.2935], ["O", 0.1754, 0.9449, 0.5452], ["O", 0.809, 0.2375, 0.49], ["Ge", 0.4865, 0.2607, 0.1887], ["Ta", 0.7129, 0.9829, 0.0796], ["Ta", 0.9548, 0.0834, 0.7469], ["O", 0.8718, 0.5465, 0.0973], ["O", 0.6277, 0.2918, 0.167], ["O", 0.0149, 0.1646, 0.5976], ["O", 0.3747, 0.9866, 0.8195], ["Ta", 0.6316, 0.7842, 0.8971], ["O", 0.8025, 0.1305, 0.7314], ["Ge", 0.9516, 0.2439, 0.476], ["O", 0.4065, 0.6066, 0.8197], ["O", 0.2182, 0.4933, 0.7214], ["O", 0.4513, 0.7539, 0.2521], ["O", 0.1952, 0.6674, 0.4155], ["O", 0.6827, 0.6465, 0.96], ["Ta", 0.4817, 0.7018, 0.4141], ["Ge", 0.0742, 0.1195, 0.2966], ["O", 0.5714, 0.9617, 0.3724], ["O", 0.9995, 0.3707, 0.5141], ["Ge", 0.4354, 0.7258, 0.1028], ["Ge", 0.3248, 0.2804, 0.9453], ["O", 0.1501, 0.0621, 0.7447], ["O", 0.0008, 0.7578, 0.9457], ["Ge", 0.9109, 0.7635, 0.4014], ["Ta", 0.7402, 0.277, 0.0215], ["O", 0.956, 0.7805, 0.2575], ["Ge", 0.4222, 0.1059, 0.7555], ["O", 0.9476, 0.9765, 0.6182], ["O", 0.6425, 0.3717, 0.3905], ["Ta", 0.1932, 0.146, 0.5969], ["Ta", 0.2268, 0.8027, 0.4882], ["O", 0.5275, 0.7782, 0.7641], ["O", 0.2593, 0.5268, 0.2206], ["O", 0.8197, 0.344, 0.1732], ["Ta", 0.0346, 0.2498, 0.0183], ["Ge", 0.1747, 0.5515, 0.3325], ["O", 0.8549, 0.4467, 0.3378], ["O", 0.1903, 0.2915, 0.6302], ["Ge", 0.4053, 0.5107, 0.2262], ["O", 0.8151, 0.8665, 0.4302], ["O", 0.0349, 0.5242, 0.2965], ["O", 0.4229, 0.3743, 0.235], ["Ge", 0.7118, 0.3958, 0.261], ["Ge", 0.903, 0.5107, 0.4767], ["O", 0.0337, 0.3706, 0.1209], ["Ge", 0.2357, 0.9961, 0.1368], ["Ge", 0.2337, 0.983, 0.8562], ["Ge", 0.4189, 0.6976, 0.7], ["O", 0.9511, 0.9667, 0.8518], ["O", 0.6293, 0.7482, 0.4193], ["O", 0.8526, 0.9086, 0.0506], ["O", 0.6469, 0.9364, 0.935], ["Ge", 0.896, 0.8545, 0.9222], ["O", 0.1637, 0.1527, 0.436], ["O", 0.2375, 0.0509, 0.9902], ["Ta", 0.142, 0.4372, 0.5863], ["O", 0.3627, 0.2191, 0.8168], ["O", 0.1257, 0.9016, 0.1015], ["O", 0.2863, 0.7505, 0.6493], ["O", 0.0282, 0.5485, 0.5629], ["Ge", 0.4905, 0.0257, 0.2492], ["O", 0.0008, 0.0091, 0.3601], ["O", 0.4767, 0.6463, 0.5776], ["O", 0.2049, 0.0879, 0.2406], ["O", 0.7792, 0.8039, 0.841], ["O", 0.6923, 0.4229, 0.9751], ["O", 0.3473, 0.115, 0.6141], ["O", 0.9802, 0.2254, 0.3304], ["Ta", 0.1607, 0.7427, 0.9821], ["O", 0.5745, 0.0403, 0.1322], ["O", 0.7081, 0.8749, 0.2079], ["O", 0.1858, 0.2744, 0.9792], ["O", 0.196, 0.6095, 0.9217], ["O", 0.1812, 0.8642, 0.3283], ["O", 0.2209, 0.4593, 0.4544]]}, "run_times": ["r²SCAN and HSE06 on the channel's crystal in our DFT code (8 atoms): 44 s on 16 vCPUs (Intel Xeon).", "melt, quench and vibrations of the glass with PET-MAD, 6 runs (107 atoms): 1,189 to 2,142 s each on 4 vCPUs (AMD EPYC, Intel Xeon).", "r²SCAN relaxation of the glass in our DFT code, 6 runs (107 atoms): 182 to 937 s each on 16 vCPUs (AMD EPYC, Intel Xeon).", "levels of the glass in our DFT code, once with HSE06 and twice with dielectric-dependent PBE0, 6 runs (107 atoms): 372 to 772 s each on 16 vCPUs (AMD EPYC, Intel Xeon).", "melt and quench of the insulator on the channel with PET-MAD, 10 runs (230 atoms): 1,084 to 1,915 s each on 16 vCPUs (AMD EPYC).", "r²SCAN relaxation of the stack in our DFT code, 10 runs (230 atoms): 247 to 568 s each on 16 vCPUs (Intel Xeon)."]}